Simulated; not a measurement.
{"formula": "Ga3AlP4", "space_group": "I-42m", "property": "point defect", "of": {"defect": "P vacancy"}, "method": {"name": "DD-RSH-CAM supercell at one k-point, with the atoms held where r²SCAN left them after a search in PBEsol, and corrected for its size", "program": "VASP 6.6.1, with our DFT code for the band gap and the permittivities, and pydefect 0.10.1 for the correction", "known_error": "Seven anion vacancies' levels were 0.2 eV from measured ones on average."}, "notes": ["The remaining notes are on the crystal's structure and ground state.", "The gap in r²SCAN is typically 20 to 30% too narrow, by our tests."], "caution": "Some of these results are doubtful; see the notes after them.", "values": {"host_band_gap_eV": 2.37, "stable_charges": [3, 1, -1], "further_charges_may_be_stable": true, "transition_levels": [{"charges": "+3/+1", "above_valence_band_eV": 0.22, "below_conduction_band_eV": 2.15}, {"charges": "+1/-1", "above_valence_band_eV": 1.4, "below_conduction_band_eV": 0.97}]}, "structure": {"cell": {"a": 5.459, "c": 10.918}, "sites": [["Ga", "2a", 0, 0, 0], ["Ga", "4d", 0, 0.5, 0.25], ["Al", "2b", 0, 0, 0.5], ["P", "8i", 0.2503, 0.2503, 0.375]], "relaxed_in": "r²SCAN", "starting_structure": "a calculated one from the Alexandria database"}, "ground_state": {"method": "r²SCAN", "program": "our DFT code", "energy_above_hull_meV_per_atom": 3, "magnetic_order": "none"}, "notes_on_the_results": {"notes": ["Charges from +3 to −3 were calculated, in a supercell of 48 atoms whose images lie 10.2 Å apart. There, at one mean-value k-point, away from Γ, VASP relaxed 19 defect structures with PBEsol, and then, with r²SCAN, the best at each charge that the defect held. A relaxation stops, often at its first step in the second functional, once it is predicted to gain under 4 meV more in the first or 8 meV in the second, and that gain is counted. One that runs out of steps may have up to 50 meV left. The size correction (after Kumagai and Oba) uses a static permittivity of 10.9.", "VASP then ran DD-RSH-CAM on seven of the defect's structures and on the perfect cell, with the atoms held. Those are the states that were stable in r²SCAN or might become so, and the hybrid hasn't tested any other charge. The valence-band top is the perfect cell's highest level, moved by r²SCAN's step from its k-point to the true top, and the gap of 2.4 eV is DD-RSH-CAM's by our DFT code. DD-RSH-CAM's share of exact exchange falls from 100% at short range to 11% at long range, which is the inverse of the crystal's electronic permittivity, and is half way between at 0.4 Å.", "As the Fermi level rises through the gap, the defect's charge goes from +3 to +1, then −1. (+3/+1) lies 0.22 eV above the valence-band top and 2.15 eV below the conduction-band bottom. It takes more than one electron at once, but there the charge +2 lies 0.06 eV higher, so near that a negative U isn't shown. (+1/−1) lies 1.40 eV above the valence-band top and 0.97 eV below the conduction-band bottom. It takes more than one electron at once, but there the charge 0 lies 0.03 eV higher, so near that a negative U isn't shown.", "Counting from the valence-band top, the study from r²SCAN's energies, in HSE06's gap of 2.3 eV, has (+3/+1) at 0.16 eV; (+1/0) at 1.29 eV; (0/−1) at 1.31 eV; (−1/−2) at 2.17 eV; (−2/−3) at 2.22 eV. That puts (+3/+1) 2.13 eV, (+1/0) 0.99 eV, (0/−1) 0.98 eV, (−1/−2) 0.11 eV and (−2/−3) 0.07 eV below HSE06's conduction-band bottom.", "At a charge of +3, its 3 nearest Ga (at first 2.36 Å away) move about 0.5 Å outwards, and its nearest Al (at first 2.37 Å away) moves about 0.5 Å outwards. At a charge of +1, its 3 nearest Ga (at first 2.36 Å away) move by up to 0.1 Å outwards and 0.2 Å inwards, and its nearest Al (at first 2.37 Å away) moves about 0.1 Å inwards. At a charge of −1, its 3 nearest Ga (at first 2.36 Å away) move about 0.3 Å inwards, and its nearest Al (at first 2.37 Å away) moves about 0.3 Å inwards.", "That near the valence-band top, and at so high a charge, (+3/+1) may not lie in the gap at all, given the error of the correction for the cell's size."]}, "run_times": {"this_property": ["Our DFT code, r²SCAN DFPT permittivity and Born charges with their ground state (8 atoms, 5×5×5 k-mesh, further k-points of its own for the field's response): 18 s on 16 vCPUs (Intel Xeon).", "Our DFT code, RPA@r²SCAN dielectric matrix at one q-point with its ground state (8 atoms, 4 k-points, 679 empty bands, 150 eV screening cutoff): 6 s on 16 vCPUs (AMD EPYC).", "Our DFT code, DD-RSH-CAM single point (8 atoms, 75 k-points): 15 s on 16 vCPUs (AMD EPYC).", "Our DFT code, DD-RSH-CAM's screened stand-in single point with band energies (8 atoms, 75 k-points, bands at 3 k-points): 38 s on 16 vCPUs (AMD EPYC).", "Our DFT code, r²SCAN single point (8 atoms, 75 k-points): 3 s on 4 vCPUs (AMD EPYC 9R45).", "Our DFT code, HSE06 single point with band energies (8 atoms, 75 k-points, bands at 3 k-points): 34 s on 16 vCPUs (AMD EPYC).", "Our DFT code, r²SCAN single point with band energies (8 atoms, 147 k-points, bands at 4 k-points): 13 s on 4 vCPUs (Intel Xeon Platinum 8259CL).", "Our DFT code, r²SCAN DFPT Γ-point phonons, permittivity and Born charges with their ground state (8 atoms, 5×5×5 k-mesh, further k-points of its own for the field's response): 97 s on 4 vCPUs (Intel Xeon Platinum 8259CL).", "pydefect, finite-size charge corrections, 28 runs: 1 to 3 s each on 4 vCPUs, summing to 57 s.", "Its runs, timed or not, include those on the perfect crystal, and the semilocal search for the defect's structures."]}}